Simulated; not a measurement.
{"film": "amorphous In₂O₃", "defect": "one added H", "method": "Plane-wave PAW DFT in VASP 6.6.1, with the potentials In_d, Ga_d_GW, Zn, O and H, at 450 eV, in a periodic amorphous cell of about 72 metal atoms, made self-consistent at the one k-point (¼, ¼, ¼). Each run begins with a rough one in PBEsol, which in a charged cell gives a BRMIX warning, as it starts from neutral atoms. Every run is a single point at a structure that r²SCAN relaxed in our DFT code, in a cell that a learned potential had quenched. A defect's structure is a minimum from a search about one site. It needn't be the lowest there, nor its charge the stable one. The cell has one defect for about 100 O, and a uniform background cancels any charge. Its O are matched to the perfect film's by the least movement, which also names any vacant site, and a distance from the defect is from the nearest of that site and its H. r²SCAN and LAK are meta-GGAs, and HSE06 is a screened hybrid. A shift is a core electron's binding energy, as XPS sees it, less its element's mean in the perfect cell. An initial-state shift has no hole, and is that of the depth of r²SCAN's 1s level, for the metals too. A shift with the hole comes from the cost in total energy of taking an electron from one atom's O 1s, In 3d, Ga 2p or Zn 2p shell and out of the cell, while the valence electrons relax, without spin, and the atoms and the other core electrons are held. That cost less the 1s level's depth is set against its mean over eight O, or two atoms of that metal, drawn at random from the perfect cell, and the difference is added to the initial-state shift. A defect's cell is aligned with the perfect one on the levels of the half of the atoms that lie furthest from the defect. The atoms described are any hydroxyl's O, the nearest metal to any H on metal and, where electrons are trapped, the nearby metal or pair of metals whose spheres gain most s electrons in r²SCAN. Beside an H, those must also match the metals that hold the electrons in our DFT code. If that leaves no O or no metal, the most changed one is added, which is that within 4 Å whose 1s level the defect moves most, up or down. In, Ga and Zn count as bonded to O within 2.65, 2.35 and 2.5 Å, and to H within 2.45, 2.2 and 2.25, and H to O within 1.3.", "film's_making": "The film is modelled by 7 cubic, periodic and stoichiometric cells of 180 atoms, with no surface and no hydrogen of their own. A learned potential cooled each from a melt, at 30 K/ps from 1,900 to 700 K, at no pressure. Most compositions were cooled more slowly, but those like this one then tend to crystallise. 5 more of this film's cells were dropped for beginning to crystallise. r²SCAN relaxed the cells to zero pressure, though a cube keeps a shear stress of about 1 GPa, and aged them: it put a vacancy (neutral, and +2) or a proton at each O, or a hydride beside each metal atom, relaxed, undid that and relaxed again, and kept any form that was over 0.04 eV lower with no O–O or metal–metal bond. A wider search can still find lower ones. A sputtered or ALD film isn't made so, and its structure may differ.", "known_errors": "An initial-state shift can have the wrong sign beside a defect: in our first 450 or so defects, r²SCAN's hole added 0.4 to 1.0 eV at a hydroxyl, and took 0.3 to 1.0 eV from a metal with trapped electrons, 0.2 ± 0.1 from a hydride's metal and 0.1 ± 0.2 from an O beside a vacancy. Beside a charged defect that was alone, with no free carriers, the shifts would be roughly 0.2 eV higher for each positive charge and lower for each negative one, which can be 100% of them, and that isn't added. The few drawn atoms leave the zero of the shifts with a hole unsure by about 0.04 eV, or 8% of a shift of 0.5 eV. In five defects' cells, a cutoff of 600 eV or four k-points moved r²SCAN's shifts by at most 0.01 eV, or 2% of their mean size. Between gases, such shifts were within about 5% of those of PySCF with all electrons, though each metal had only two or three gases. No larger cell was tried, and no second code has repeated a film.", "lab_check": "Against hydroxyls' measured O 1s shifts in eight crystalline hydroxides and oxyhydroxides, r²SCAN's were 14% (0.16 eV) off on average, mostly too small, which passes our bar of 25%. LAK's and HSE06's were 12% off. In amorphous InGaZnO₄, ZnGa₂O₄ and ZnAl₂O₄, seven separations of O 1s from a metal's line, less the same in that metal's own oxide, were 92% (0.23 eV) off in r²SCAN, which misses that bar, though the sources themselves scatter by 0.1 to 0.3 eV. The shifts of metal–metal bonds in GaSe and InSe had the right sign and were 33% too small, but are too few for a test. No shift at a vacancy or a hydride was checked.", "series": "XPS shifts: added H atoms in amorphous In₂O₃", "cell": {"name": "cell 5, site 153", "atoms_with_no_defect": "In72 O108", "side_Å": 13.43, "film's_density_g/cm³": 6.77}, "charge": "−1", "hydrogen_is": "H on metal", "atoms_within_4_Å_of_the_defect_or_described_below,_by_their_numbers_in_this_cell,_xyz_in_Å": "H 180: 0.00 0.00 0.00; In 63: 0.00 -1.25 -1.48; In 34: 0.12 1.64 1.28; O 153: 2.14 -1.34 -0.83; O 100: -1.56 0.70 2.05; O 178: 1.95 1.85 0.30; O 151: -2.03 -1.81 -0.40; O 81: -1.38 0.13 -2.39; In 45: -1.86 -1.35 1.74; O 141: -0.09 -2.43 1.83; O 79: -0.27 3.05 -0.37; In 43: 1.94 -2.39 1.15; In 71: 1.44 2.55 -1.63; In 20: 3.38 0.33 -0.28; In 29: -3.18 -0.29 -1.46; O 132: 3.14 -0.70 1.66; O 140: -3.38 1.57 -0.46; O 88: 0.72 -3.34 -1.62; O 172: 1.82 1.51 2.97; O 106: 0.74 -1.23 -3.54", "about_this_form": ["This form came from a search for H on metal, which usually isn't the lowest at this charge: in r²SCAN a hydroxyl beside a metal–metal bond is often lower."], "atoms": [{"line": "O 1s of atom 106", "is": "the most changed O within 4 Å", "neighbours_(and_how_many_O_each_metal_has)": "In at 2.09 Å (6 O), In at 2.12 Å (6 O), In at 2.19 Å (5 O)", "from_the_defect_Å": 3.82, "in_the_perfect_film": "In at 2.18 Å (6 O), In at 2.21 Å (6 O), In at 2.37 Å (5 O), In at 2.38 Å (6 O)", "moved_from_there_Å": 0.45, "initial-state_shift_in_r²SCAN_eV": -0.63, "of_which_the_change_from_the_perfect_film_eV": -0.44, "shift_with_the_hole_eV": {"r²SCAN": -0.68, "LAK": -0.67, "HSE06": -0.71}}, {"line": "In 3d of atom 63", "is": "the nearest metal to an H on metal", "neighbours": "O at 2.16, 2.19, 2.21, 2.24 and 2.36 Å; H at 1.94 Å; nearest metal In at 2.96 Å", "from_the_defect_Å": 1.94, "in_the_perfect_film": "O at 2.15, 2.18, 2.25, 2.26, 2.27 and 2.38 Å; nearest metal In at 2.98 Å", "moved_from_there_Å": 0.2, "initial-state_shift_in_r²SCAN_eV": 0.21, "of_which_the_change_from_the_perfect_film_eV": -0.16, "shift_with_the_hole_eV": {"r²SCAN": -0.02, "LAK": -0.02, "HSE06": -0.02}}], "other_atoms_within_4_Å": {"columns": "the atom (and its neighbours), its distance from the defect in Å, its initial-state shift in r²SCAN, and the change in that from the perfect film, in eV", "rows": ["In 34 (5 O and 1 H, was 6 O) 2.08 -0.01 -0.13", "O 153 (In4) 2.66 -0.42 0.03", "O 100 (In3) 2.67 -0.13 0.10", "O 178 (In4) 2.70 -0.14 -0.13", "O 151 (In4) 2.75 0.70 0.15", "O 81 (In3) 2.77 -0.23 -0.35", "In 45 (5 O, was 6 O) 2.88 0.11 -0.13", "O 141 (In3, was In4) 3.04 -0.28 -0.29", "O 79 (In4) 3.08 -0.05 0.06", "In 43 (6 O) 3.29 -0.05 0.06", "In 71 (5 O) 3.35 -0.35 0.07", "In 20 (6 O) 3.41 -0.44 0.05", "In 29 (5 O) 3.51 -0.08 0.01", "O 132 (In4) 3.62 -0.62 0.06", "O 140 (In3) 3.76 -0.08 0.14", "O 88 (In3, was In4) 3.78 -0.69 -0.30", "O 172 (In4) 3.80 -0.18 -0.12"]}, "initial-state_shifts_in_r²SCAN_of_the_cell's_108_O": {"mean_change_from_the_perfect_film_of_the_12_within_4_Å_eV": -0.09, "greatest_eV": {"here": 0.7, "at_the_same_sites_in_the_perfect_film": 0.71}, "number_over_+0.8_eV": {"here": 0, "at_the_same_sites_in_the_perfect_film": 0}}, "rough_addition_to_the_shifts_beside_the_defect_if_it_were_alone,_with_no_background_or_free_carriers,_as_a_point_charge_in_the_film's_calculated_static_permittivity_eV": -0.16, "mean_seconds_for_one_hole_on_16_vCPUs,_with_the_last_two_starting_from_r²SCAN's_orbitals": {"the start in PBEsol": 235, "r²SCAN": 358, "LAK": 533, "HSE06": 2518}, "run_times": ["r²SCAN ground state, with core levels and field gradients, in VASP, 2 runs (180 to 181 atoms): 603 to 911 s each on 16 vCPUs (AMD EPYC, Intel Xeon).", "single points with a core hole in r²SCAN, then LAK, then HSE06, in VASP, 2 runs (181 atoms): 3,530 to 3,761 s each on 16 vCPUs (AMD EPYC, Intel Xeon).", "LAK ground state, with core levels and field gradients, in VASP (181 atoms): 504 s on 16 vCPUs (AMD EPYC).", "HSE06 ground state, with core levels and field gradients, in VASP (181 atoms): 4,132 s on 16 vCPUs (AMD EPYC)."]}